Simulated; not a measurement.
{"formula": "Pt2AuZn4", "space_group": "Cmmm", "property": "surface energy and work function", "of": {"face": "(0 1 0)", "terminations": ["Pt, with 2 Zn at 0.08 Å beneath it as cut", "AuZn2, with Pt at 2.13 Å beneath it as cut"]}, "method": {"name": "r²SCAN on a slab", "program": "dft", "known_error": "In our r²SCAN tests, work functions were 0.2 eV too low on average and up to 0.7 (37 faces of 16 crystals), and five elements' mean surface energies within 21% of measurement; compounds' are untested."}, "notes": ["The surface stress is rough: in our test on one face of a metal, it went from 0.8 to 1.9 N/m with the mesh and the thickness.", "The cut breaks 16.0 Pt–Zn (2.62 to 2.65 Å), 16.0 Zn–Zn (3.12 Å), 8.0 Au–Zn (2.63 Å) and 8.0 Pt–Au (3.06 Å) bonds per nm², for the two new faces together.", "The slab's two sides differ, so its energy and stress are their means, and any pair of numbers is in the order of the terminations.", "The slab is bare and stoichiometric. A learned potential (PET-OMat) chose its cut and starting positions, from which r²SCAN relaxed it, with its middle held. A reconstruction may have been missed, and no other thickness was tried.", "The values leave out spin–orbit coupling."], "structure": {"cell": {"a": 5.696, "b": 8.853, "c": 4.392}, "sites": [["Pt", "4i", 0, 0.2594, 0], ["Au", "2c", 0.5, 0, 0.5], ["Zn", "4f", 0.25, 0.25, 0.5], ["Zn", "4g", 0.223, 0, 0]], "relaxed_in": "r²SCAN", "starting_structure": "a calculated one from the Alexandria database", "slab": {"atoms": 28, "thickness_A": 17.7, "surface_cell": {"a": 4.39, "b": 5.7, "gamma": 90.0}}}, "values": {"mean_surface_energy_J_per_m2": 1.14, "work_function_eV": [4.78, 4.83], "mean_tensile_surface_stress_averaged_over_directions_N_per_m": 2.5, "outer_atoms_move_out_from_slab_middle_A": [{"Pt": -0.16}, {"Zn": -0.03, "Au": 0.26}]}, "ground_state": {"method": "r²SCAN", "program": "dft", "energy_above_hull_meV_per_atom": 13, "magnetic_order": "none"}, "notes_on_the_results": {"notes": ["Another cut of this face gives 1.15 J/m²."]}, "run_times": {"this_property": ["The learned potential PET-OMat, first guess at the structure, which DFT may not use (7 atoms): 7 s on 4 vCPUs (AMD EPYC).", "The learned potential PET-OMat, screening and relaxations of candidate slabs, 3 runs (at most 112 atoms): from 58 s (1 face) to 5.2 min (12 faces) on 16 vCPUs (AMD EPYC), summing to 7.5 min.", "r²SCAN relaxation in a fixed cell, 5 runs (cell with vacuum): from 30 s (28 atoms, 49 k-points, 4 steps) to 75 s (56 atoms, 36 k-points, 5 steps) on 16 vCPUs, summing to 4.0 min.", "r²SCAN single point, 10 runs: from 11 s (7 atoms, 1,815 k-points) to 64 s (28 atoms, 130 k-points, cell with vacuum) on 16 vCPUs, summing to 5.7 min.", "Together these used 4.6 vCPU-hours.", "These runs were for 5 cuts of its faces together."]}}